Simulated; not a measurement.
{"formula": "WFeRuIr", "space_group": "Pmmm", "property": "electric field gradients and quadrupole couplings", "method": {"name": "r²SCAN", "program": "dft", "known_error": "These runs use the DFT code's usual PAW data, as the ground state did."}, "notes": ["The gradients are for atoms at rest. Vzz is the tensor's principal value of largest size. A coupling is the size of eQVzz/h, for the isotope's tabulated quadrupole moment Q (Stone, IAEA, INDC(NDS)-0833, 2021).", "Spin–orbit coupling is left out, which can move the gradients at and beside W and Ir. In our tests it moved some heavy elements' by next to nothing, and Bi's in Bi₂Se₃ by over half.", "We haven't compared a gradient at W with measurement, so the known error doesn't cover it.", "The gradients are those of the magnetic state, whose order, uneven filling of the orbitals or slight distortion can give a site a gradient or an asymmetry that the structure's symmetry forbids. Where it makes a site's atoms differ, the largest is given. An NQR line leaves out the hyperfine field of that order, which would split it.", "The remaining notes are on the crystal's structure and ground state.", "r²SCAN puts the magnetic metals Cr, Fe and Co too low in energy beside many of their compounds, so one that has been made can seem unstable, most of all where that element is among its competing phases.", "r²SCAN can give a metal moments that are too large, or that the real one lacks, and can choose the wrong order."], "caution": "Some of these results are doubtful; see the notes after them.", "structure": {"cell": {"a": 3.647, "b": 3.848, "c": 3.943}, "sites": [["W", "1a", 0, 0, 0], ["Fe", "1g", 0, 0.5, 0.5], ["Ru", "1f", 0.5, 0.5, 0], ["Ir", "1d", 0.5, 0, 0.5]], "relaxed_in": "r²SCAN", "starting_structure": "a calculated one from the Alexandria database"}, "values": {"sites": {"W": {"Vzz_1e21_V_per_m2": 4.97, "asymmetry": 0.9}, "Fe": {"Vzz_1e21_V_per_m2": 5.41, "asymmetry": 0.39}, "Ru": {"Vzz_1e21_V_per_m2": 4.66, "asymmetry": 0.2, "isotope": "101Ru", "quadrupole_coupling_size_MHz": 51.8, "highest_NQR_line_MHz": 15.4}, "Ir": {"Vzz_1e21_V_per_m2": 10.0, "asymmetry": 0.9, "Vzz_axis": "along a", "isotope": "191Ir", "quadrupole_coupling_size_MHz": 198, "highest_NQR_line_MHz": 111}}}, "ground_state": {"method": "r²SCAN", "program": "dft", "energy_above_hull_meV_per_atom": 142, "magnetic_order": "antiferromagnetic"}, "notes_on_the_results": {"notes": ["By Löwdin's projections in the DFT code, Ir's d orbitals hold 7.94 electrons, and dxy + dx²−y² − (dxz + dyz)/2 − dz² is +0.01, with z along the axis of Vzz. These counts move charge from anions to cations, so they compare only between sites with like neighbours, and to about 0.03 electron. A positive imbalance makes Vzz more positive, but uneven p orbitals, which aren't counted, often outweigh it.", "The gradient at Ir is less sure than the known error says.", "At W, Fe and Ru, a coarser mesh of k-points may change the gradient by up to a quarter, or by 0.04 × 10²¹ V/m² where it is small.", "Where the asymmetry is near 1, Vzz's sign and axis say little.", "The remaining notes are on the crystal's structure and ground state.", "Against the structure on which the magnetic orders were first compared, the lowest one's relaxation strains the crystal by up to 1.7%."]}, "run_times": {"this_property": ["r²SCAN single point with electric field gradients (8 atoms, 3,564 k-points, spin-polarised): 2.9 min on 16 vCPUs (Intel Xeon).", "r²SCAN single point with electric field gradients on a coarser k-mesh as a check (8 atoms, 1,728 k-points, spin-polarised): 74 s on 16 vCPUs (Intel Xeon).", "r²SCAN single point (8 atoms, 1,872 k-points, spin-polarised): 2.0 min on 16 vCPUs (Intel Xeon).", "Together these used 99 vCPU-minutes."]}}